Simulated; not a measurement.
{"formula": "K2MnIn2O6", "space_group": "C2/m", "property": "orbital make-up of the electronic states", "method": {"name": "r²SCAN+U (U = 1.7 eV on Mn), with Löwdin's projections of the states", "program": "our DFT code", "known_error": "In our tests on eleven compounds of Cr to Ni, VASP's U, which acts on other orbitals than our DFT code's, gave the d states 1 to 9 points more of the valence edge, in one made the lowest empty state another band's, and moved the d states' centre up by up to 0.4 eV and the anion's p down by up to 0.6 in the five where those were compared, while another choice of orbitals often changes a share by 10 to 60% of itself."}, "notes": ["Our DFT code projects the states on free atoms' orbitals, made orthogonal by Löwdin's method, and our own script averages over energy, so counts and shares are approximate.", "A shell's centre is the mean energy of the middle 80% of its filled states, over all its element's atoms, and its marks are the means around their 10% and 90% points. Its count includes its share of the bonds, so a formally empty shell has one too.", "What a shell has below the lowest energy that is counted, as in the 2s bands of N, O and F, is left out, so its count can be short.", "Energies are from the valence-band top, and states are counted down to −12 eV, or −17 for K 3p and In 5s. A shell may have gaps between its marks, so its centre is a mean and needn't be a level. Weight in a distant band can pull a mark far out, and the centre too.", "The U lowers the filled states of the shell that it acts on and raises the empty ones, so these figures depend on its size.", "The shares of the highest filled and the lowest empty state are means over any states that are degenerate with them. Those within 0.3 eV can differ, since a flatter band nearby can outweigh that state.", "The rest of the states lies in shells that aren't named, such as most elements' outer s, or in no orbital, as between the atoms. Most metals' empty p shells aren't projected on, so their neighbours' counts and shares take in part of that weight.", "These states are calculated without spin–orbit coupling, which would split In 5p.", "The remaining notes are on the crystal's structure and ground state.", "In our tests on oxides, the gap in r²SCAN with a U missed measured ones by 0.5 eV on average, and was about as often too wide as too narrow.", "r²SCAN+U can choose the wrong magnetic order, or give one to a crystal that really has none."], "structure": {"cell": {"a": 5.483, "b": 9.397, "c": 6.471, "beta": 106.35}, "sites": [["K", "4g", 0, 0.1679, 0], ["Mn", "2c", 0, 0, 0.5], ["In", "4h", 0, 0.3348, 0.5], ["O", "4i", 0.2407, 0, 0.3298], ["O", "8j", 0.2065, 0.1516, 0.6712]], "relaxed_in": "r²SCAN+U (U = 1.7 eV on Mn)", "starting_structure": "a calculated one from the Alexandria database"}, "values": {"filled_shells": {"K 3p": {"electrons_per_atom": 5.9, "centre_eV": -12.18, "lower_mark_eV": -12.7, "upper_mark_eV": -11.8}, "Mn 3d": {"electrons_per_atom": 4.8, "centre_eV": -3.44, "lower_mark_eV": -5.2, "upper_mark_eV": -1.2}, "In 5s": {"electrons_per_atom": 0.6, "centre_eV": -4.33, "lower_mark_eV": -5.4, "upper_mark_eV": -2.5}, "In 5p": {"electrons_per_atom": 0.7, "centre_eV": -2.79, "lower_mark_eV": -4.3, "upper_mark_eV": -1.1}, "O 2p": {"electrons_per_atom": 5.0, "centre_eV": -1.86, "lower_mark_eV": -4.1, "upper_mark_eV": -0.3}}, "shares_within_0.3_eV_of_the_valence_band_top_percent": {"O 2p": 94, "Mn 3d": 2, "the rest": 4}, "shares_within_0.3_eV_of_the_conduction_band_bottom_percent": {"Mn 3d": 47, "O 2p": 43, "In 5p": 3, "the rest": 7}, "shares_of_the_highest_filled_state_percent": {"O 2p": 93, "Mn 3d": 3, "the rest": 3}, "shares_of_the_lowest_empty_state_percent": {"Mn 3d": 47, "O 2p": 40, "In 5p": 4, "the rest": 9}}, "ground_state": {"method": "r²SCAN+U", "program": "our DFT code", "energy_above_hull_meV_per_atom": 25, "magnetic_order": "antiferromagnetic"}, "notes_on_the_results": {"notes": ["The highest energy at which K 3p holds most of the states is −11.80 eV, with no empty range between that and the next filled states."]}, "run_times": {"this_property": ["Our DFT code, r²SCAN+U single point with density of states (22 atoms, 60 k-points, 594-point k-mesh for the density of states, spin-polarised): 1.9 min on 16 vCPUs (Intel Xeon)."]}}